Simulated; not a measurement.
{"formula": "YScRuRh", "space_group": "F-43m", "property": "optical response and colour of a metal", "method": {"name": "r²SCAN", "program": "dft", "known_error": "In our tests on 21 metals, its reflectance near 633 nm missed the measured one by 4 percentage points in the median, but by 19 to 28 in copper, TiN and AuAl₂, and in an earlier test by 38 in VN."}, "notes": ["The spectrum is that of independent particles, without local fields or spin–orbit coupling. The free electrons' damping isn't calculated, but taken as 0.1 eV. The transitions between bands are smeared by 0.1 eV, and their lifetimes, which would smooth peaks and dips, are left out.", "A reflectance is a flat surface's at normal incidence, and the colour is that of its mirror reflection in daylight. They and ε are means over polarisations. The film is free-standing and has that mean ε, and the sunlight is AM1.5G. The sphere is far smaller than the wavelength, and a value for a range is a mean over photon energy. The dip is the lowest clear local minimum from 390 to 750 nm, and its place is only rough.", "The lowest plasmon is taken as the first energy at which ε₁ rises through zero with an ε₂ under 2, or under 5 if that zero is sharp. The strongest peak of energy loss can lie far higher. Over 8 eV ε₁ often grazes zero, so the plasmon can be many eV wide, and another zero could have counted. Its energy hasn't been tested against measurement."], "values": {"unscreened_plasma_energy_of_free_electrons_eV": 5.84, "lowest_plasmon_eV": 11.63, "interband_onset_eV": null, "reflectance_percent": {"450 nm": 36, "550 nm": 40, "633 nm": 53, "650 nm": 55}, "permittivity_at_633_nm": {"ε1": -4.0, "ε2": 10}, "dip_in_reflectance": {"wavelength_nm": 400, "reflectance_percent": 34}, "interband_ε2": {"0.5 eV": 54, "0.75 eV": 57, "1 eV": 23, "1.25 eV": 19, "1.5 eV": 15, "2 eV": 9.3, "3 eV": 9.1, "5 eV": 10}, "plasmonic_quality_−ε1/ε2_at_633_nm": 0.4, "colour_CIELAB": {"L*": 71, "a*": 5, "b*": 7, "C*": 8}, "sunlight_absorbed_by_an_opaque_piece_percent": 41, "daylight_through_a_10_nm_film_percent": 41, "absorption_of_a_small_sphere_in_water_um2_per_um3": {"400 to 700 nm": 20, "700 to 1350 nm": 6.3}, "mean_interband_ε2_from_800_to_2500_nm": 33}, "structure": {"cell": {"a": 6.603}, "sites": [["Y", "4a", 0, 0, 0], ["Sc", "4b", 0.5, 0.5, 0.5], ["Ru", "4c", 0.25, 0.25, 0.25], ["Rh", "4d", 0.75, 0.75, 0.75]], "relaxed_in": "r²SCAN", "starting_structure": "a calculated one from the Alexandria database"}, "ground_state": {"method": "r²SCAN", "program": "dft", "energy_above_hull_meV_per_atom": 40, "magnetic_order": "none"}, "notes_on_the_results": {"notes": ["The mean ε₁ first rises through zero at 2.16 eV, but with an ε₂ of 9.1 that is too damped to count as a plasmon. The lowest zero that is sharp, or has little loss, is the plasmon at 11.63 eV.", "Up to 8 eV, the mean ε₂ of the transitions between bands has local peaks of 61 at 0.6 eV and 19 at 4.1 eV. It is already over 1 at 0.3 eV, the lowest energy that is looked at, so no onset is given. A clear window, in which it stays under 1 just above the plasmon, is looked for only where the plasmon lies under 5 eV.", "Between 0.5 and 5 eV, a small sphere of it in water absorbs with its most prominent peak at 2.08 eV, where its cross-section for each volume is 24 μm² per μm³ and ε is −1.7 + 9.1i. By 5 eV that cross-section has risen further, to 51. The sphere's plasmon needs ε₁ near −3.5 and a small ε₂."]}, "run_times": {"this_property": ["r²SCAN single point with independent-particle optics (4 atoms, 9×9×9 k-mesh, 70 bands, k·p interpolation between the k-points): 33 s on 4 vCPUs (Intel Xeon)."]}}